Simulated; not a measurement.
{"material": "amorphous Si₅₀P₂₂B₁₇Zr₁₁ oxide", "family": "silicate glasses and oxynitrides", "design": {"base": "Si", "second": "Zr", "second_percent": 11, "third": "B", "third_percent": 17, "fourth": "P", "fourth_percent": 22, "nitrogen": 0}, "nominal_atomic_percent": {"B": 5.62, "O": 66.94, "P": 7.27, "Si": 16.53, "Zr": 3.64}, "method": "The learned potential PET-MAD-S 1.6 cooled 6 melts of about 99 atoms (starting temperature 4200 to 4500 K) at 120 K/ps, with its pressure corrected to DFT's, to 45% of their starting temperature, and then to 300 K in a few ps. r²SCAN+rVV10 then relaxed each glass's atoms and volume at 0 K. Springs kept the hot anions from pairing. So fast a quench leaves more disorder than a real glass has, and the composition may really crystallise or unmix. VASP then calculated the cells in r²SCAN+rVV10 at one k-point, without spin. A cell counts as relaxed if no force is over 0.15 eV/Å. A learned potential proposes how the ions follow a strain or a field, and directions in which it slides are pinned. That can leave one cell's modulus a fifth too high. The moduli are Voigt's averages, an upper bound. Neighbours are counted within 1.32 times the cation's usual distance to its three nearest anions, and their means are over the cations. The mean bond length averages each kind of bond's median. The formation energy is from the elements' crystals and molecules, whose runs had their own cutoff and k-meshes, with no correction. The electrons' responses are plain r²SCAN's. The spectrum is of independent electrons on a finer mesh, with the empty bands raised by HSE06's shift. Tauc's line is fitted where α is 30,000 to 200,000 per cm, and no gap is given where it ends well below the cells' lowest transitions. The index is at 633 nm, from ε∞ in a finite field, with that spectrum's dispersion.", "check_against_measurements": {"summary": "Against measurements on dense films and bulk glasses of oxides and oxynitrides, this method's mean error, and its root-mean-square error in a change, were: density 1% low and 5% (45 cases); Young's modulus 18% low and 21% (29 cases); index 1% high and 3% (34 cases); dielectric constant κ 3% low and 37% (76 cases); Tauc gap 13% low and 23% (31 cases, and 1 with no value). Over amorphous materials of all sorts, they were 1% high and 2% for 50 bond lengths, and 1% high and 13% for 53 coordination numbers. No formation energy or thermal conductivity was compared.", "properties": {"density": {"bar": "met", "least_change_taken_as_resolved": "12%"}, "Young's modulus": {"bar": "missed, with an error in a change of 21% (23% among films), against a bar of 11% and 64% for predicting no change", "least_change_taken_as_resolved": "26%"}, "refractive index": {"bar": "missed, with an error in a change of 4.1% among films, against a bar of 3.5% and 19% for predicting no change", "least_change_taken_as_resolved": "7%"}, "dielectric constant κ": {"bar": "missed, with an error in a change of 37% (45% among films), against a bar of 15% and 90% for predicting no change", "least_change_taken_as_resolved": "57%"}, "Tauc gap": {"bar": "missed, with an error in a change of 23%, against a bar of 9% and 39% for predicting no change", "least_change_taken_as_resolved": "26%"}, "mean bond length": {"bar": "missed, with an error in a change of 2.7% among films, against a bar of 2% and 22% for predicting no change", "least_change_taken_as_resolved": "4%"}, "mean coordination number": {"bar": "missed, with an error in a change of 13% (15% among films), against a bar of 10% and 69% for predicting no change", "least_change_taken_as_resolved": "17%"}}}, "density_g_per_cm3": {"mean": 2.59, "standard_error": 0.03, "cells": 6}, "youngs_modulus_gpa": {"mean": 59.173, "standard_error": 1.844, "cells": 6}, "refractive_index": {"mean": 1.558, "standard_error": 0.008, "cells": 4}, "static_dielectric_constant": {"mean": 4.995, "standard_error": 0.158, "cells": 4}, "tauc_gap_ev": {"mean": 6.006, "standard_error": 0.409, "cells": 4}, "mean_coordination": {"mean": 4.056, "standard_error": 0.021, "cells": 6}, "mean_bond_length_angstrom": {"mean": 1.638, "standard_error": 0.009, "cells": 6}, "formation_energy_ev_per_atom": {"mean": -2.812, "standard_error": 0.01, "cells": 6}, "reuss_lower_bound_on_youngs_modulus_gpa": 48.222, "neighbours": {"B": {"O": {"number": 3.152, "median_distance_angstrom": 1.378}}, "O": {"B": {"number": 0.262, "median_distance_angstrom": 1.378}, "P": {"number": 0.433, "median_distance_angstrom": 1.536}, "Si": {"number": 0.997, "median_distance_angstrom": 1.619}, "Zr": {"number": 0.31, "median_distance_angstrom": 2.062}}, "P": {"O": {"number": 4.0, "median_distance_angstrom": 1.536}}, "Si": {"O": {"number": 4.041, "median_distance_angstrom": 1.619}}, "Zr": {"O": {"number": 5.591, "median_distance_angstrom": 2.062}}}, "spectrum": {"note": "Near and below the gap it includes the defect states that so fast a quench leaves.", "photon_energy_ev": [5.0, 5.5, 6.0, 6.5, 7.0, 7.5, 8.0, 8.5, 9.0], "epsilon_2": [0.0, 0.002, 0.01, 0.053, 0.325, 0.697, 0.87, 0.85, 0.821]}, "notes_on_the_results": {"remarks": ["HSE06's highest filled and lowest empty levels at Γ, which may be a defect's, lie 5.85, 5.66, 6.53, 5.24 eV apart in the cells. It puts the six levels on each side of the gap 1.23 eV further apart, on average, than r²SCAN does.", "Tauc's line is fitted to the cells' mean r²SCAN spectrum of independent electrons, raised by that much, where α is 30,000 to 200,000 cm⁻¹. α first reaches 10,000 cm⁻¹ at 6.55 eV and 100,000 cm⁻¹ at 7.30 eV.", "The cells' own indices are 1.578, 1.546, 1.564, 1.542, and those cells' mean density is 2.605 g/cm³."]}, "run_times": ["melt and quench on the learned potential PET-MAD-S 1.6 (with VASP's single points, to correct its pressure), 6 runs (97 to 103 atoms): 8,226 to 16,694 s each on 4 vCPUs (AMD EPYC).", "r²SCAN+rVV10 relaxation in VASP, 6 runs (97 to 103 atoms): 270 to 1,710 s each on 16 vCPUs (AMD EPYC, Intel Xeon).", "r²SCAN response to a field in VASP, 4 runs (97 to 103 atoms): 805 to 2,243 s each on 16 vCPUs (AMD EPYC, Intel Xeon).", "r²SCAN response to a field in VASP (again, by damped steps, as the Born charges had missed their sum rule), 2 runs (97 atoms): 1,153 to 2,685 s each on 16 vCPUs (AMD EPYC, Intel Xeon).", "r²SCAN+rVV10 force constants in VASP, 4 runs (97 to 103 atoms): 440 to 1,108 s each on 16 vCPUs (AMD EPYC, Intel Xeon).", "r²SCAN+rVV10 elastic constants in VASP, 6 runs (97 to 103 atoms): 906 to 2,254 s each on 16 vCPUs (AMD EPYC).", "HSE06 levels in VASP, 4 runs (97 to 103 atoms): 142 to 266 s each on 16 vCPUs (Intel Xeon).", "r²SCAN optical spectrum in VASP, 4 runs (97 to 103 atoms): 474 to 1,687 s each on 16 vCPUs (AMD EPYC, Intel Xeon)."]}